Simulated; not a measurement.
{"formula": "CsFeScS3", "space_group": "Cmcm", "property": "orbital make-up of the electronic states", "method": {"name": "r²SCAN, with Löwdin's projections of the states", "program": "our DFT code", "known_error": "In our tests on 61 crystals, our DFT code and VASP agreed within 0.05 eV on a centre and 1 point on a share nine times in ten, but another choice of orbitals often changes a share by 10 to 60% of itself, and typically moves a centre by 0.1 eV, or by 0.3 for an early metal's d and 0.7 for a metal's p."}, "notes": ["Our DFT code projects the states on free atoms' orbitals, made orthogonal by Löwdin's method, and our own script averages over energy, so counts and shares are approximate.", "A shell's centre is the mean energy of the middle 80% of its filled states, over all its element's atoms, and its marks are the means around their 10% and 90% points. Its count includes its share of the bonds, so a formally empty shell has one too.", "Energies are from the valence-band top, and states are counted down to −12 eV, or −17 for Cs 5p, Sc 3d and S 3p. A shell may have gaps between its marks, so its centre is a mean and needn't be a level. Weight in a distant band can pull a mark far out, and the centre too.", "The shares of the highest filled and the lowest empty state are means over any states that are degenerate with them. Those within 0.3 eV can differ, since a flatter band nearby can outweigh that state.", "The rest of the states lies in shells that aren't named, such as most elements' outer s, or in no orbital, as between the atoms. Most metals' empty p shells aren't projected on, so their neighbours' counts and shares take in part of that weight.", "The empty d shell of Cs isn't projected on, so the other atoms' shares take in part of that weight.", "The d shell of Sc is wide enough to take in part of the neighbours' states, so its weight in the filled states can be too high.", "These states are calculated without spin–orbit coupling, which would split Cs 5p.", "The remaining notes are on the crystal's structure and ground state.", "r²SCAN's large moments can open a gap in a chalcogenide or pnictide of Fe, Co or Ni that is really a metal, as FeSe is, though a real gap may also be over twice as wide.", "r²SCAN can choose the wrong magnetic order, or give one to a crystal that really has none.", "r²SCAN puts the magnetic metals Cr, Fe and Co too low in energy beside many of their compounds, so this crystal's energy above the hull may be too high."], "values": {"filled_shells": {"Cs 5p": {"electrons_per_atom": 6.0, "centre_eV": -9.33, "lower_mark_eV": -9.9, "upper_mark_eV": -8.9}, "Fe 3d": {"electrons_per_atom": 6.4, "centre_eV": -3.77, "lower_mark_eV": -5.4, "upper_mark_eV": -1.0}, "Sc 3d": {"electrons_per_atom": 1.7, "centre_eV": null, "lower_mark_eV": null, "upper_mark_eV": -1.5}, "S 3p": {"electrons_per_atom": 4.9, "centre_eV": -3.63, "lower_mark_eV": -5.4, "upper_mark_eV": -1.9}}, "shares_within_0.3_eV_of_the_valence_band_top_percent": {"Fe 3d": 69, "S 3p": 20, "Sc 3d": 8, "the rest": 3}, "shares_within_0.3_eV_of_the_conduction_band_bottom_percent": {"Fe 3d": 66, "Sc 3d": 19, "S 3p": 9, "the rest": 7}, "shares_of_the_highest_filled_state_percent": {"Fe 3d": 72, "S 3p": 26, "the rest": 1}, "shares_of_the_lowest_empty_state_percent": {"Fe 3d": 57, "Sc 3d": 29, "S 3p": 9, "the rest": 5}}, "structure": {"cell": {"a": 3.85, "b": 15.614, "c": 9.977}, "sites": [["Cs", "4c", 0, 0.2576, 0.25], ["Fe", "4c", 0, 0.5291, 0.25], ["Sc", "4a", 0, 0, 0], ["S", "4c", 0, 0.9459, 0.25], ["S", "8f", 0, 0.3924, 0.5566]], "relaxed_in": "r²SCAN", "starting_structure": "a calculated one from the Open Quantum Materials Database"}, "ground_state": {"method": "r²SCAN", "program": "our DFT code", "energy_above_hull_meV_per_atom": 22, "magnetic_order": "antiferromagnetic"}, "notes_on_the_results": {"notes": ["Part of Sc 3d lies far down, among the s bands, which pull its lower mark down to −10.1 eV, and can pull its centre too, which comes out at −3.80 eV, so neither is given as a value.", "The highest energy at which Cs 5p holds most of the states is −8.79 eV, and the next band begins 2.55 eV above that."]}, "run_times": {"this_property": ["Our DFT code, r²SCAN single point with density of states (24 atoms, 100 k-points, 336-point k-mesh for the density of states, spin-polarised): 3.0 min on 16 vCPUs (Intel Xeon)."]}}